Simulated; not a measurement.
{"formula": "Ca3HgF8", "space_group": "Pm-3m", "property": "spin–orbit splittings at the band edges", "method": {"name": "r²SCAN with spin–orbit coupling", "program": "dft", "known_error": "In our tests on 11 semiconductors with no atom heavier than tellurium, r²SCAN's split-off energies were typically 5% under the measured ones (in Carrier and Wei, arXiv:cond-mat/0403409), while its gaps are usually too narrow, and its spin splittings have had only one test against measurement (Sakano et al., arXiv:1205.3005)."}, "notes": ["The bands, and so the gap, were made self-consistent with spin–orbit coupling, with no atom moved.", "The crystal has an inversion, which with time reversal keeps every level twofold, so no band's spins are split.", "The remaining notes are on the crystal's structure and ground state.", "The gap of a halide in r²SCAN is typically 25 to 35% too narrow, by our tests.", "With spin–orbit coupling a gap in r²SCAN is usually too narrow, so it needn't be nearer the real one than the gap without."], "structure": {"cell": {"a": 5.472}, "sites": [["Ca", "3c", 0, 0.5, 0.5], ["Hg", "1a", 0, 0, 0], ["F", "8g", 0.2532, 0.2532, 0.2532]], "relaxed_in": "r²SCAN", "starting_structure": "a calculated one from the Alexandria database"}, "values": {"r²SCAN_gap_without_the_coupling_eV": 3.92, "r²SCAN_gap_with_the_coupling_eV": 3.8, "valence_top_at": "X", "conduction_bottom_at": "Γ", "valence_spin_splitting_meV": 0, "valence_spin_splitting_coefficient_α_eV_Å": 0, "conduction_spin_splitting_meV": 0, "conduction_spin_splitting_coefficient_α_eV_Å": 0}, "ground_state": {"method": "r²SCAN", "program": "dft", "energy_above_hull_meV_per_atom": 2, "magnetic_order": "none"}, "notes_on_the_results": {"notes": ["Without the coupling, neither edge is a threefold level that lies clear of the other bands, so no split-off energy is given."]}, "run_times": {"this_property": ["r²SCAN+SOC single point with band energies (12 atoms, 54 k-points, with a search for the band edges over many further k-points): 13 s on 16 vCPUs (Intel Xeon)."]}}